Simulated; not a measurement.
{"formula": "Ge2Ta2O8(SO4)", "space_group": "Cc", "property": "piezoelectric response", "method": {"name": "r²SCAN, from the Berry phases and stresses of strained cells, the Born charges and the vibrations at Γ, at 0 K", "program": "dft", "known_error": "In our tests of r²SCAN on three crystals like wurtzite, d₃₃ was 2 to 20% from the measured one, and a soft crystal's coefficients, or those whose electrons' and atoms' parts largely cancel, can be much further off."}, "notes": ["The coefficients are the independent ones of one domain, in Voigt's notation, with x along a and y in the plane of a and b. e is for a held strain, and d for a free crystal. Both change sign in the inverted crystal.", "The values leave out spin–orbit coupling.", "The remaining notes are on the crystal's structure and ground state.", "In a wide-gap oxide of Ti, V, Nb, Ta, Mo or W, the gap in r²SCAN is typically 0 to 15% below the measured edge of absorption, by our tests.", "With spin–orbit coupling a gap in r²SCAN is usually too narrow, so it needn't be nearer the real one than the gap without."], "caution": "Some of these results are doubtful; see the notes after them.", "structure": {"cell": {"a": 15.599, "b": 8.957, "c": 9.35, "beta": 126.04}, "sites": [["Ge", "4a", 0, 0.0316, 0], ["Ge", "4a", 0.1438, 0.3919, 0.517], ["Ta", "4a", 0.1202, 0.2514, 0.841], ["Ta", "4a", 0.3889, 0.2609, 0.6722], ["S", "4a", 0.3609, 0.1065, 0.0084], ["O", "4a", 0.0221, 0.3272, 0.3392], ["O", "4a", 0.0769, 0.0875, 0.6758], ["O", "4a", 0.0759, 0.14, 0.963], ["O", "4a", 0.1537, 0.3694, 0.7096], ["O", "4a", 0.1509, 0.4189, 0.9887], ["O", "4a", 0.2383, 0.2861, 0.5216], ["O", "4a", 0.2721, 0.1789, 1.0027], ["O", "4a", 0.3541, 0.0544, 0.5296], ["O", "4a", 0.3494, 0.1347, 0.8448], ["O", "4a", 0.4093, 0.428, 0.8103], ["O", "4a", 0.4223, 0.3532, 0.5327], ["O", "4a", 0.4591, 0.1689, 0.1651]], "relaxed_in": "r²SCAN", "starting_structure": "a guess, made by putting other elements into another crystal's structure, and relaxing or resizing it with learned potentials"}, "values": {"largest_longitudinal_e_C_per_m2": 0.47, "largest_longitudinal_d_pC_per_N": 4.7, "largest_shear_d_pC_per_N": 10.2, "size_of_hydrostatic_d_pC_per_N": null, "largest_longitudinal_g_mV_m_per_N": 51.8, "largest_thickness_coupling_k2_percent": 1.9, "largest_shear_thickness_coupling_k2_percent": null, "largest_clamped_film_e31f_C_per_m2": 0.35, "largest_harvesting_figure_GPa": 1.4, "e_C_per_m2": {"e11": 0.36, "e12": 0.06, "e13": -0.03, "e15": -0.02, "e24": 0.24, "e26": 0.14, "e31": -0.36, "e32": -0.31, "e33": -0.14, "e35": 0.17}, "d_pC_per_N": {"d11": 4.2, "d12": 0.0, "d13": -5.1, "d15": -1.7, "d24": 8.8, "d26": 5.2, "d31": -2.3, "d32": -0.9, "d33": 1.3, "d35": 4.3}, "elastic_constants_GPa": {"C11": 138, "C12": 65.8, "C13": 44.6, "C22": 153, "C23": 47.8, "C33": 46.4, "C44": 34.2, "C55": 34.9, "C66": 44.5, "C15": -7.5, "C25": -17.6, "C35": -13.0, "C46": -11.0}}, "ground_state": {"method": "r²SCAN", "program": "dft", "energy_above_hull_meV_per_atom": 5, "magnetic_order": "none"}, "notes_on_the_results": {"notes": ["The longitudinal e is largest in size along (x, y, z) = (−0.88, 0.00, 0.47), at −0.47 C/m². Of that, −0.04 comes from the electrons with the atoms held, and −0.43 from the atoms' shifts, to which the vibration at 185 cm⁻¹ (75% O and 13% Ta, by kinetic energy) gives −0.23.", "A plate's most nearly longitudinal thickness vibration has a coupling k² of up to 1.9%, with the plate's normal along (x, y, z) = (−0.76, 0.00, 0.65). Along it, the static permittivity with the cell held is 9.8, and the stiffness against stretching is 130 GPa. A shear thickness vibration's k² is too unsure to count as a result, since a small error in the forces would change it by more than a quarter.", "In a film that its substrate holds in the plane, the transverse coefficient e₃₁,f, which is the charge on its faces for a stretch in the plane, is up to 0.35 C/m² in size, with the film's normal along (x, y, z) = (0.00, 0.60, 0.80). With that normal, e₃₁,f is −0.35 C/m² for a stretch along (x, y, z) = (0.59, 0.64, −0.48), against −0.27 for one across that. Of the −0.35, +0.03 comes from the electrons with the atoms held, and −0.38 from the atoms' shifts. The harvesting figure e₃₁,f²/ε is up to 1.4 GPa, with the normal along (x, y, z) = (0.05, 0.59, 0.81), where the film's relative permittivity is 9.6.", "In size, the largest longitudinal d is 4.7 pC/N, along (x, y, z) = (−0.97, 0.00, 0.23). The largest voltage coefficient g of a plate with electrodes on its faces, which is d over the free crystal's permittivity, both along its normal, is 51.8 mV m/N, along (x, y, z) = (−0.97, 0.00, 0.22). The largest shear coefficient of any cut is 10.2 pC/N in size, with the field along b, and the shear in a plane that contains the field. The hydrostatic coefficient is too unsure to count as a result, since a small error in the forces would change it by more than a quarter.", "Those oversensitive figures came out as follows: the shear k² 3.2% and the hydrostatic coefficient 2.2 pC/N.", "The remaining notes are on the crystal's structure and ground state.", "The ground state's band edges weren't searched for again with spin–orbit coupling, so its gap with that may be too wide."]}, "run_times": {"this_property": ["r²SCAN DFPT Γ-point phonons, permittivity and Born charges with their ground state (34 atoms, 24 k-points, further k-points of its own for the field's response): 5.5 min on 16 vCPUs (Intel Xeon).", "r²SCAN single point with Berry-phase polarisation, 5 runs (34 atoms, 3×3×3 k-mesh): 46 to 54 s each on 4 vCPUs (Intel Xeon), summing to 4.3 min.", "r²SCAN single point with Berry-phase polarisation, 4 runs (34 atoms, 3×3×3 k-mesh): 24 to 31 s each on 16 vCPUs (Intel Xeon), summing to 1.8 min.", "Together these used 2.2 vCPU-hours."]}}